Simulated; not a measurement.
{"formula": "AgCr5S8", "space_group": "P2_1/m", "property": "Bader charges", "method": {"name": "r²SCAN, with Bader's analysis of the density", "program": "our DFT code", "known_error": "In our tests on over 100 crystals, our DFT code's and VASP's mean charges of an element differed by 0.01 e in the median, and by about 0.3 e at most, in perchlorates, where our DFT code's match a calculation with all the electrons."}, "notes": ["Sites are numbered by element in the order of the structure's list, and are given only where an element's atoms differ by 0.05 e or more.", "A Bader charge is not an oxidation state: in a salt it's usually smaller, and in an alloy it also counts how the atoms share the space.", "Our own script averages the atoms' charges, and gives any maximum of the density on a bond between two like atoms of a non-metal or metalloid to those atoms.", "The remaining notes are on the crystal's structure and ground state.", "r²SCAN can choose the wrong magnetic order, or give one to a crystal that really has none."], "caution": "The crystal's structure or ground state is in some doubt; see the notes after the results.", "structure": {"cell": {"a": 5.951, "b": 6.94, "c": 12.467, "beta": 97.01}, "sites": [["Ag", "2e", 0.3515, 0.25, 0.5308], ["Cr", "2a", 0, 0, 0], ["Cr", "2e", 0.4584, 0.25, 0.7799], ["Cr", "2e", 0.5441, 0.25, 0.2221], ["Cr", "4f", 0.0788, 0.502, 0.2346], ["S", "2e", 0.1291, 0.25, 0.8859], ["S", "2e", 0.2587, 0.25, 0.3374], ["S", "2e", 0.7428, 0.25, 0.6597], ["S", "2e", 0.8708, 0.25, 0.115], ["S", "4f", 0.2512, -0.0006, 0.6764], ["S", "4f", 0.3582, 0.0008, 0.1116]], "relaxed_in": "r²SCAN", "starting_structure": "a calculated one from the Materials Project"}, "values": {"mean_charges_e": {"Ag": 0.51, "Cr": 1.39, "S": -0.93}, "charges_of_unlike_sites_e": {"S1": -1.01, "S2": -0.85, "S3": -0.88, "S4": -1.01, "S5": -0.89, "S6": -0.97}, "mean_basin_volumes_Å3": {"Ag": 23.8, "Cr": 9.5, "S": 23.0}}, "ground_state": {"method": "r²SCAN", "program": "our DFT code", "energy_above_hull_meV_per_atom": 22, "magnetic_order": "antiferromagnetic", "kind_of_order_is_decided_in_this_method": false}, "notes_on_the_results": {"notes": ["The remaining notes are on the crystal's structure and ground state.", "The magnetic order is undecided, since the lowest states are too close to rank with confidence.", "Against the structure on which the magnetic orders were first compared, the lowest one's relaxation strains the crystal by up to 1.2% and shifts atoms by up to 0.10 Å.", "Without a U, the gap in r²SCAN of a compound with moments on an open d shell can be several times too narrow."]}, "run_times": {"this_property": ["Our DFT code, r²SCAN single point with Bader charges (56 atoms, 48 k-points, spin-polarised): 3.7 min on 16 vCPUs (AMD EPYC)."]}}